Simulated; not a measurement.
{"formula": "NdP5O14", "space_group": "P2_1/c", "property": "orbital make-up of the electronic states", "method": {"name": "r²SCAN, with Löwdin's projections of the states", "program": "our DFT code", "known_error": "In our tests on 61 crystals, our DFT code and VASP agreed within 0.05 eV on a centre and 1 point on a share nine times in ten, but another choice of orbitals often changes a share by 10 to 60% of itself, and typically moves a centre by 0.1 eV, or by 0.3 for an early metal's d and 0.7 for a metal's p."}, "notes": ["Our DFT code projects the states on free atoms' orbitals, made orthogonal by Löwdin's method, and our own script averages over energy, so counts and shares are approximate.", "A shell's centre is the mean energy of the middle 80% of its filled states, over all its element's atoms, and its marks are the means around their 10% and 90% points. Its count includes its share of the bonds, so a formally empty shell has one too.", "Energies are from the valence-band top, and states are counted down to −12 eV. A shell may have gaps between its marks, so its centre is a mean and needn't be a level. Weight in a distant band can pull a mark far out, and the centre too.", "The shares of the highest filled and the lowest empty state are means over any states that are degenerate with them. Those within 0.3 eV can differ, since a flatter band nearby can outweigh that state.", "The d shell of Nd is wide enough to take in part of the neighbours' states, so its weight in the filled states can be too high.", "The remaining notes are on the crystal's structure and ground state.", "Nd is calculated as trivalent, with its 4f electrons held in the core, so their moment and levels are left out. Its PAW file is pslibrary's, regenerated with an added f projector that was set by agreement with VASP.", "The gap in r²SCAN is usually too narrow, but the 4f levels that are left out, above all Pr's and Tb's, can really lie inside a wide gap, and make the real one narrower still."], "caution": "Some of these results are doubtful; see the notes after them.", "structure": {"cell": {"a": 8.795, "b": 9.036, "c": 13.058, "beta": 90.65}, "sites": [["Nd", "4e", 0.223, 0.1907, 0.0015], ["P", "4e", 0.0101, 0.5075, 0.7047], ["P", "4e", 0.1858, 0.7462, 0.4998], ["P", "4e", 0.2525, 0.5477, 0.1647], ["P", "4e", 0.2757, 0.5519, 0.8369], ["P", "4e", 0.492, 0.0028, 0.8253], ["O", "4e", 0.0329, 0.6858, 0.9928], ["O", "4e", 0.0835, 0.1189, 0.8494], ["O", "4e", 0.0875, 0.1148, 0.1516], ["O", "4e", 0.0877, 0.5678, 0.2057], ["O", "4e", 0.1324, 0.5999, 0.7721], ["O", "4e", 0.2099, 0.5847, 0.4984], ["O", "4e", 0.2678, 0.0951, 0.3836], ["O", "4e", 0.2749, 0.6927, 0.1009], ["O", "4e", 0.2807, 0.0902, 0.6089], ["O", "4e", 0.2957, 0.684, 0.9133], ["O", "4e", 0.3605, 0.5795, 0.2578], ["O", "4e", 0.4141, 0.5816, 0.7658], ["O", "4e", 0.4169, 0.1153, 0.1261], ["O", "4e", 0.423, 0.123, 0.8854]], "relaxed_in": "r²SCAN", "starting_structure": "a measured one from the Crystallography Open Database"}, "values": {"filled_shells": {"Nd 5d": {"electrons_per_atom": 1.1, "centre_eV": -3.63, "lower_mark_eV": -5.7, "upper_mark_eV": -1.2}, "P 3p": {"electrons_per_atom": 1.1, "centre_eV": -5.9, "lower_mark_eV": -10.2, "upper_mark_eV": -1.8}, "O 2p": {"electrons_per_atom": 4.9, "centre_eV": -2.99, "lower_mark_eV": -7.4, "upper_mark_eV": -0.5}}, "shares_within_0.3_eV_of_the_valence_band_top_percent": {"O 2p": 97, "P 3p": 1, "the rest": 2}, "shares_within_0.3_eV_of_the_conduction_band_bottom_percent": {"Nd 5d": 16, "O 2p": 7, "P 3p": 2, "the rest": 76}, "shares_of_the_highest_filled_state_percent": {"O 2p": 98, "P 3p": 1, "the rest": 2}, "shares_of_the_lowest_empty_state_percent": {"O 2p": 5, "Nd 5d": 4, "P 3p": 1, "the rest": 90}}, "ground_state": {"method": "r²SCAN", "program": "our DFT code", "energy_above_hull_meV_per_atom": 0, "magnetic_order_without_4f_moments": "none"}, "notes_on_the_results": {"notes": ["What a shell has below the lowest energy that is counted, as in the 2s bands of N, O and F, is left out, so its count can be short. That limit may run through a band here, so the marks and centres of P 3p may depend on it.", "The rest of the states lies in shells that aren't named, such as most elements' outer s, or in no orbital, as between the atoms. At the conduction-band bottom it is so large that the named shells are a poor description. Most metals' empty p shells aren't projected on, so their neighbours' counts and shares take in part of that weight."]}, "run_times": {"this_property": ["Our DFT code, r²SCAN single point with density of states (80 atoms, 3×3×3 k-mesh, 210-point k-mesh for the density of states): 5.5 min on 16 vCPUs (AMD EPYC)."]}}